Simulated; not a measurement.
{"material": "amorphous SiO₂/largely crystalline HfO₂ with an oxide layer of 75% Li and 25% Pr", "family": "dipole layers between amorphous silica and largely crystalline hafnia", "design": {"dopant": "Pr", "codopant": "Li", "share": 75}, "added_cations_1e14_per_cm2": {"Li": 5.44, "Pr": 1.81}, "method": "Learned potentials made this structure. NEP89 quenched the two films, and PET-MAD relaxed them, and then, with every mass set to 25 u, melted the middle of the stack at 5000 K, held it at 3200 K for 4.5 ps, cooled it to 1400 K in 9 ps and then to 100 K, and relaxed it. r²SCAN in our DFT code at 500 eV (PAW, Γ point, dipole correction) then relaxed it for up to 12 steps, towards 0.12 eV/Å. Atoms tagged 0 stayed where the potentials put them, and those tagged 2 moved as one body. The undoped stacks' and crystalline oxides' values were calculated beforehand in our DFT code, with the same PAW files. A threshold shift is the vacuum step of a blank, which is the same stack with a layer of HfO₂, less this stack's. The learned potential is poor for open 4f shells, so it melted La in place of Pr, and only the DFT relaxation tells the two apart. There Pr is trivalent, with its 4f electrons held in the core, so their levels are left out of the gap.", "check_against_measurements": "This method missed its check: for six elements, differences between mean shifts were 0.32 V off, where 0.25 was allowed and predicting no change gives 0.44. That supports a large change's direction, and not its size. The other quantities are unchecked. No measured shift was compared for Li. No measured shift was compared for Pr.", "limits": "There is no silicon channel, gate metal or fixed charge, and the layer was put at the interface by hand. The potentials have no explicit long-range electrostatics. PET-MAD's energies favour large dipoles more than r²SCAN's do, so it probably exaggerates differences between layers. The slab's free faces can set its gap. The melt's height is fixed by an assumed volume for each oxide, which the added thickness mostly repeats.", "note": "This is one small glass. Its step scatters from glass to glass by 0.6 to 1.2 V, depending on the layer, so only the mean of many is a prediction. A state's shares are as our DFT code divides it among the atoms, and another division would give other shares.", "caution": "Some of these results are doubtful; see the notes after them.", "zero_of_the_shifts": "The blank only adds HfO₂ to HfO₂, which should shift nothing, yet its vacuum step lies 0.26 ± 0.05 V from that of the stack with no layer, for an unknown cause. So the zero of these shifts is unsure by about that much, and those from the blank were mostly more negative than the measured ones.", "threshold_shift_of_all_cells_V": {"mean": -0.906, "standard_error": 0.068, "cells": 128, "mean_from_the_stack_with_no_layer": -0.641}, "r2SCAN": {"vacuum_step_hafnia_less_silica_eV": -2.082, "slab_gap_eV": 2.776, "highest_filled_state_shares": {"Si": 0.04, "O": 0.93, "Hf": 0.0, "Li": 0.03, "Pr": 0.0}, "lowest_empty_state_shares": {"Si": 0.0, "O": 0.39, "Hf": 0.61, "Li": 0.0, "Pr": 0.0}, "threshold_shift_V": 0.15, "largest_force_left_eV_per_angstrom": 0.072, "dopants": {"Li": {"effective_coordination_number": 2.75, "oxygen_bond_angstrom": 1.878, "share_of_its_oxygens_on_Si": 0.33, "share_of_its_oxygens_on_Hf": 0.67}, "Pr": {"effective_coordination_number": 4.82, "oxygen_bond_angstrom": 2.353, "share_of_its_oxygens_on_Si": 0.33, "share_of_its_oxygens_on_Hf": 0.56}}, "Si_O_Si_bridges": 43, "oxygens_on_one_Si": 10, "O_O_bonds": 0}, "structure_from_the_learned_potentials": {"cell_angstrom": [10.5, 10.5, 28.0], "elements": "Si O O O O Si Si O O O Si O Si O O Si Si O Si Si O O O O O O O Si O O Si O O O O O O O Si O Si Si O O Si O Si O O O O Si O O O O Si O O O Si O O Si O O Si O O Si Si Si O Hf Hf O O O O O O O O Hf O Hf O O O O O Hf O Hf O Hf O O O O O Hf Hf O O Hf Hf O O O O O Hf Hf O O O O Hf Hf O O O O Hf Hf O O O O Hf Hf O O Hf Hf O Hf Hf O O O Hf O Li Li O Li O O Li Pr O Li O O Li Pr", "tags": "00000101101101110010101010110010110000110110010101101101111000011010010022122212111111222121212112212111221211122211112212211211122222211221221111111111111111", "positions_angstrom": [[2.89, 8.423, 5.835], [7.888, 6.806, 6.183], [8.286, 2.009, 7.162], [9.665, 8.575, 5.687], [4.387, 8.602, 5.26], [8.116, 1.433, 13.481], [6.776, 9.222, 8.717], [4.208, 3.485, 9.861], [0.024, 7.13, 14.424], [8.072, 8.752, 7.853], [0.383, 0.315, 12.694], [8.076, 5.108, 11.456], [1.938, 3.24, 6.902], [7.252, 10.336, 9.781], [9.232, 7.225, 12.098], [9.011, 3.86, 12.025], [1.843, 8.073, 8.376], [3.144, 2.26, 6.422], [1.087, 7.793, 15.579], [1.388, 6.0, 6.377], [5.931, 1.813, 10.628], [4.971, 0.527, 5.67], [1.811, 0.759, 13.222], [1.742, 9.541, 5.478], [9.614, 3.072, 10.707], [8.966, 5.626, 8.372], [7.339, 0.427, 12.438], [7.841, 6.415, 12.441], [0.643, 9.047, 7.835], [0.4, 2.81, 6.598], [0.191, 1.962, 10.185], [2.182, 4.626, 6.139], [3.421, 5.592, 13.093], [7.71, 5.997, 13.974], [7.006, 9.18, 5.425], [5.868, 2.868, 6.114], [1.496, 6.551, 7.908], [10.315, 5.756, 6.079], [2.842, 6.276, 11.768], [6.105, 8.027, 9.62], [8.16, 8.385, 6.258], [6.449, 0.354, 11.097], [7.481, 1.328, 14.946], [10.125, 0.452, 6.207], [8.85, 5.644, 6.748], [1.669, 2.54, 10.623], [0.329, 9.528, 6.297], [1.826, 8.376, 9.914], [4.987, 1.571, 8.174], [5.33, 9.67, 11.506], [1.464, 7.02, 12.225], [9.874, 1.693, 7.179], [0.086, 0.598, 11.085], [4.02, 7.349, 11.305], [2.157, 7.042, 5.4], [6.558, 7.314, 12.049], [5.46, 8.035, 11.092], [2.438, 5.161, 10.644], [0.154, 9.22, 12.762], [5.635, 9.435, 7.59], [4.702, 1.822, 6.581], [6.578, 3.609, 8.476], [3.113, 8.473, 7.452], [0.12, 7.63, 12.829], [9.698, 1.04, 13.55], [1.97, 3.516, 8.487], [2.607, 3.712, 9.943], [10.328, 1.296, 8.664], [8.047, 4.34, 6.284], [5.479, 2.659, 9.287], [7.188, 3.207, 7.006], [5.518, 9.542, 5.976], [3.585, 2.014, 20.913], [0.084, 0.543, 22.306], [8.854, 7.277, 17.552], [7.08, 2.013, 20.917], [5.329, 4.501, 22.682], [5.335, 6.942, 22.733], [5.341, 3.434, 19.148], [5.336, 9.75, 22.679], [10.09, 5.888, 16.776], [8.849, 5.992, 19.018], [8.919, 8.889, 18.944], [3.46, 4.489, 18.632], [7.965, 2.887, 12.789], [0.186, 4.704, 18.541], [0.081, 4.541, 20.725], [0.079, 7.265, 20.92], [0.089, 9.792, 20.721], [10.089, 0.811, 17.165], [1.837, 9.747, 22.676], [3.595, 9.783, 18.596], [3.582, 4.542, 20.727], [3.499, 5.006, 14.981], [0.082, 2.016, 20.919], [6.954, 4.723, 18.64], [3.829, 8.53, 17.039], [3.582, 7.262, 20.923], [8.83, 4.501, 22.681], [1.886, 5.766, 18.546], [7.086, 7.26, 20.914], [6.767, 4.82, 15.316], [5.449, 7.388, 17.198], [1.721, 3.936, 14.781], [1.836, 1.689, 22.729], [3.585, 0.543, 22.304], [10.443, 4.767, 15.051], [8.828, 6.945, 22.74], [7.129, 8.682, 17.017], [2.064, 0.451, 18.067], [8.773, 3.376, 18.841], [3.588, 9.787, 20.722], [7.083, 5.795, 22.31], [8.831, 3.131, 21.208], [3.48, 3.828, 16.768], [6.831, 3.523, 17.004], [2.11, 6.559, 15.811], [0.145, 3.453, 16.871], [7.081, 0.545, 22.308], [8.832, 8.381, 21.205], [5.222, 3.866, 14.595], [1.83, 4.497, 22.681], [8.836, 9.754, 22.673], [5.412, 8.495, 19.096], [8.758, 2.437, 16.955], [1.832, 8.378, 21.205], [1.843, 8.626, 19.097], [5.151, 0.501, 18.526], [5.118, 5.862, 18.45], [5.33, 1.694, 22.735], [5.331, 3.133, 21.208], [5.335, 8.379, 21.206], [1.826, 6.94, 22.735], [7.083, 9.791, 20.724], [0.078, 5.793, 22.311], [6.883, 9.962, 18.672], [1.792, 3.309, 19.091], [1.833, 3.131, 21.205], [3.579, 5.793, 22.312], [0.164, 8.363, 16.905], [8.83, 1.694, 22.735], [7.083, 4.538, 20.726], [0.318, 9.899, 18.417], [8.674, 3.81, 15.338], [0.434, 9.593, 9.775], [2.292, 7.315, 17.753], [5.083, 6.266, 15.573], [5.478, 2.045, 15.046], [10.095, 4.474, 13.032], [7.53, 0.963, 17.627], [5.807, 2.1, 17.911], [1.988, 1.961, 16.22], [7.257, 6.097, 16.984], [7.714, 10.355, 16.032], [1.771, 9.11, 15.026], [3.947, 0.968, 15.251], [9.216, 5.914, 9.984], [3.501, 9.909, 13.904]]}, "structure_after_r2SCAN": {"cell_angstrom": [10.5, 10.5, 28.0], "elements": "Si O O O O Si Si O O O Si O Si O O Si Si O Si Si O O O O O O O Si O O Si O O O O O O O Si O Si Si O O Si O Si O O O O Si O O O O Si O O O Si O O Si O O Si O O Si Si Si O Hf Hf O O O O O O O O Hf O Hf O O O O O Hf O Hf O Hf O O O O O Hf Hf O O Hf Hf O O O O O Hf Hf O O O O Hf Hf O O O O Hf Hf O O O O Hf Hf O O Hf Hf O Hf Hf O O O Hf O Li Li O Li O O Li Pr O Li O O Li Pr", "tags": "00000101101101110010101010110010110000110110010101101101111000011010010022122212111111222121212112212111221211122211112212211211122222211221221111111111111111", "positions_angstrom": [[2.89, 8.423, 5.835], [7.888, 6.806, 6.183], [8.286, 2.009, 7.162], [9.665, 8.575, 5.687], [4.387, 8.602, 5.26], [8.206, 1.367, 13.426], [6.776, 9.222, 8.717], [4.212, 3.469, 9.87], [0.01, 6.951, 14.313], [8.072, 8.752, 7.853], [0.418, 0.188, 12.636], [8.12, 4.991, 11.381], [1.938, 3.24, 6.902], [7.27, 10.339, 9.754], [9.309, 7.078, 11.98], [9.048, 3.766, 11.995], [1.843, 8.073, 8.376], [3.144, 2.26, 6.422], [1.28, 7.344, 15.342], [1.388, 6.0, 6.377], [5.926, 1.796, 10.626], [4.971, 0.527, 5.67], [1.828, 0.549, 13.268], [1.742, 9.541, 5.478], [9.556, 2.878, 10.72], [8.966, 5.626, 8.372], [7.448, 0.402, 12.351], [7.911, 6.287, 12.377], [0.643, 9.047, 7.835], [0.4, 2.81, 6.598], [0.226, 1.897, 10.178], [2.182, 4.626, 6.139], [3.564, 5.373, 12.934], [7.765, 5.795, 13.879], [7.006, 9.18, 5.425], [5.868, 2.868, 6.114], [1.496, 6.551, 7.908], [10.315, 5.756, 6.079], [2.919, 6.202, 11.738], [6.132, 8.0, 9.601], [8.16, 8.385, 6.258], [6.49, 0.355, 11.07], [7.66, 1.07, 14.897], [10.125, 0.452, 6.207], [8.85, 5.644, 6.748], [1.665, 2.555, 10.635], [0.329, 9.528, 6.297], [1.842, 8.386, 9.913], [4.987, 1.571, 8.174], [5.409, 9.625, 11.502], [1.578, 6.988, 12.235], [9.874, 1.693, 7.179], [0.231, 0.489, 11.026], [4.084, 7.361, 11.373], [2.157, 7.042, 5.4], [6.654, 7.252, 12.018], [5.549, 7.98, 11.084], [2.455, 5.196, 10.548], [0.084, 9.116, 12.749], [5.635, 9.435, 7.59], [4.702, 1.822, 6.581], [6.578, 3.609, 8.476], [3.113, 8.473, 7.452], [0.16, 7.514, 12.772], [9.794, 1.05, 13.419], [1.97, 3.516, 8.487], [2.613, 3.708, 9.931], [10.328, 1.296, 8.664], [8.047, 4.34, 6.284], [5.484, 2.658, 9.282], [7.188, 3.207, 7.006], [5.518, 9.542, 5.976], [3.842, 1.509, 20.68], [0.341, 0.039, 22.073], [9.084, 6.783, 17.345], [7.337, 1.508, 20.684], [5.586, 3.996, 22.449], [5.592, 6.437, 22.5], [5.601, 2.897, 18.917], [5.593, 9.246, 22.446], [10.342, 5.408, 16.654], [9.043, 5.531, 18.827], [9.17, 8.406, 18.709], [3.726, 3.925, 18.376], [7.969, 2.874, 12.854], [0.466, 4.198, 18.325], [0.338, 4.037, 20.492], [0.336, 6.76, 20.687], [0.346, 9.288, 20.488], [10.389, 0.349, 16.854], [2.094, 9.243, 22.443], [3.839, 9.248, 18.353], [3.838, 4.037, 20.494], [3.751, 4.444, 14.703], [0.339, 1.511, 20.686], [7.204, 4.232, 18.405], [3.974, 7.877, 16.892], [3.839, 6.758, 20.69], [9.087, 3.996, 22.448], [2.185, 5.237, 18.29], [7.344, 6.756, 20.681], [7.015, 4.329, 15.073], [5.67, 6.861, 17.004], [1.984, 3.383, 14.451], [2.093, 1.184, 22.496], [3.842, 0.038, 22.071], [10.824, 4.366, 14.911], [9.085, 6.441, 22.507], [7.334, 8.208, 16.768], [2.335, -0.079, 17.768], [9.059, 2.899, 18.591], [3.845, 9.283, 20.489], [7.34, 5.29, 22.076], [9.088, 2.626, 20.975], [3.697, 3.273, 16.502], [7.056, 3.044, 16.768], [2.067, 5.915, 15.428], [0.466, 2.982, 16.628], [7.338, 0.041, 22.075], [9.089, 7.876, 20.972], [5.448, 3.382, 14.291], [2.087, 3.993, 22.448], [9.093, 9.249, 22.44], [5.668, 7.983, 18.872], [9.038, 1.978, 16.711], [2.089, 7.874, 20.972], [2.067, 8.152, 18.893], [5.403, -0.046, 18.184], [5.381, 5.33, 18.26], [5.587, 1.189, 22.502], [5.588, 2.628, 20.974], [5.592, 7.874, 20.973], [2.083, 6.435, 22.502], [7.34, 9.286, 20.491], [0.334, 5.289, 22.078], [7.146, 9.452, 18.43], [2.05, 2.796, 18.874], [2.09, 2.626, 20.972], [3.836, 5.288, 22.079], [0.477, 7.899, 16.721], [9.087, 1.189, 22.502], [7.34, 4.034, 20.493], [0.577, 9.438, 18.172], [8.974, 3.476, 15.197], [0.422, 9.572, 9.704], [2.433, 6.839, 17.568], [5.25, 5.677, 15.439], [5.606, 1.602, 14.932], [10.22, 4.337, 12.919], [7.861, 0.492, 17.496], [6.122, 1.577, 17.703], [2.198, 1.394, 15.871], [7.493, 5.612, 16.765], [7.819, 9.93, 15.801], [2.12, 8.547, 14.762], [4.182, 0.448, 14.946], [9.295, 5.953, 9.97], [3.557, 9.586, 13.415]]}, "notes_on_the_results": {"known_limit": "Where our DFT code holds a lanthanide's 4f shell in the core, it uses pslibrary's PAW files with an added f projector. That projector was set by agreement with VASP, so a repeat in VASP isn't wholly independent. "}, "run_times": ["melt and quench of 2 cells with the learned potential PET-MAD, 64 runs (158 atoms): 2,025 to 6,160 s each on 4 vCPUs (AMD EPYC, Intel Xeon).", "r²SCAN relaxation in our DFT code, 128 runs (158 atoms): 114 to 981 s each on 16 vCPUs (AMD EPYC, Intel Xeon).", "HSE06 single point in our DFT code, 4 runs (158 atoms): 711 to 928 s each on 16 vCPUs (Intel Xeon)."]}